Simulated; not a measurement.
{"series": "Core levels after adsorption of Si(OEt)4 on hydroxylated HfO₂", "what_changes": "its form and face", "about": "These values are gathered from the members' own records, and the series may have further members that aren't given here. A pair of members is compared in the methods that have both. The methods disagree on it if two put it in opposite orders, each by more than any stated margin, and it's otherwise too close to tell if one is within that margin. Signs are counted likewise. A percentage is null where the mean size is within the margin. Agreement between methods doesn't show that they're right.", "quantities": [{"quantity": "Si 2p3/2 binding energy from the clean face's vacuum level, in eV", "methods_and_checks": ["Plane-wave PAW DFT in VASP 6.6.1, as the difference of total energies with and without a core hole, corrected on a surface for the hole's periodic images. Each functional takes the same structure, which r²SCAN+rVV10 in our DFT code relaxed, mostly from a learned potential's proposal. Each element's binding energies are tied to one measured line, so the functionals' agreement on their size shows little, and it's their changes between members that test them. The runs have a frozen core, and on our test molecules r²SCAN's 2p shifts of Al, Si, P and S were on average 6 to 7% larger than all-electron PySCF's, by up to 0.6 eV, and some metals' were off by as large a share or more. A small shift whose initial- and final-state parts nearly cancel can be off by a larger one. A member with unlike atoms of an element gives the sort that its note names. Unless the quantity names an element, that atom can be of another element from one member to the next, as the one that binds comes first. Outside metals each face has its own zero, its vacuum level, so a change of binding energy between faces includes that of their potentials, and spectra wouldn't show it as it stands. Members can differ in their site and coverage, and their own records have the known errors."], "members": [{"member": "hydroxylated monoclinic HfO₂(-111), with 2.3 terminal OH and 2.3 bridging OH per nm²", "note": "2p3/2 of Si in Si(OEt)4, bonded to 4 O, and to 2 O of the surface; its sort is unchecked against measurements", "r²SCAN": 107.44, "HSE06": 107.48, "PBEsol": 107.19}, {"member": "amorphous HfO₂ with 6.7 OH per nm²", "note": "2p3/2 of Si in Si(OEt)4, bonded to 4 O, and to O of the surface; its sort is unchecked against measurements", "r²SCAN": 107.6, "HSE06": 107.68, "PBEsol": 107.31}], "agreement": {"margin": 0.1, "all methods": {"on_each_member's_sign": {"agree": 2, "disagree": 0}, "on_each_pair's_order": {"agree": 1, "disagree": 0}}, "HSE06 against r²SCAN": {"on_each_member's_sign": {"agree": 2, "disagree": 0}, "on_each_pair's_order": {"agree": 1, "disagree": 0}, "mean_difference": 0.06, "mean_absolute_difference_as_percent_of_the_mean_size": 0.1, "mean_absolute_difference_in_changes_between_members_as_percent_of_their_mean_size": 25.0}, "PBEsol against r²SCAN": {"on_each_member's_sign": {"agree": 2, "disagree": 0}, "on_each_pair's_order": {"agree": 1, "disagree": 0}, "mean_difference": -0.27, "mean_absolute_difference_as_percent_of_the_mean_size": 0.3, "mean_absolute_difference_in_changes_between_members_as_percent_of_their_mean_size": 25.0}}}, {"quantity": "shift from free Si(OEt)4's Si bonded to 4 O, in eV", "methods_and_checks": ["Plane-wave PAW DFT in VASP 6.6.1, as the difference of total energies with and without a core hole, corrected on a surface for the hole's periodic images. Each functional takes the same structure, which r²SCAN+rVV10 in our DFT code relaxed, mostly from a learned potential's proposal. Each element's binding energies are tied to one measured line, so the functionals' agreement on their size shows little, and it's their changes between members that test them. The runs have a frozen core, and on our test molecules r²SCAN's 2p shifts of Al, Si, P and S were on average 6 to 7% larger than all-electron PySCF's, by up to 0.6 eV, and some metals' were off by as large a share or more. A small shift whose initial- and final-state parts nearly cancel can be off by a larger one. A member with unlike atoms of an element gives the sort that its note names. Unless the quantity names an element, that atom can be of another element from one member to the next, as the one that binds comes first. Outside metals each face has its own zero, its vacuum level, so a change of binding energy between faces includes that of their potentials, and spectra wouldn't show it as it stands. Members can differ in their site and coverage, and their own records have the known errors."], "members": [{"member": "hydroxylated monoclinic HfO₂(-111), with 2.3 terminal OH and 2.3 bridging OH per nm²", "note": "2p3/2 of Si in Si(OEt)4, bonded to 4 O, and to 2 O of the surface; counted from free Si(OEt)4's Si bonded to 4 O; its sort is unchecked against measurements", "r²SCAN": -0.06, "HSE06": -0.07, "PBEsol": -0.17}, {"member": "amorphous HfO₂ with 6.7 OH per nm²", "note": "2p3/2 of Si in Si(OEt)4, bonded to 4 O, and to O of the surface; counted from free Si(OEt)4's Si bonded to 4 O; its sort is unchecked against measurements", "r²SCAN": 0.1, "HSE06": 0.13, "PBEsol": -0.05}], "agreement": {"margin": 0.1, "all methods": {"on_each_member's_sign": {"agree": 0, "disagree": 0, "too_close_to_tell": 2}, "on_each_pair's_order": {"agree": 1, "disagree": 0}}, "HSE06 against r²SCAN": {"on_each_member's_sign": {"agree": 0, "disagree": 0, "too_close_to_tell": 2}, "on_each_pair's_order": {"agree": 1, "disagree": 0}, "mean_difference": 0.01, "mean_absolute_difference_as_percent_of_the_mean_size": null, "mean_absolute_difference_in_changes_between_members_as_percent_of_their_mean_size": 25.0}, "PBEsol against r²SCAN": {"on_each_member's_sign": {"agree": 0, "disagree": 0, "too_close_to_tell": 2}, "on_each_pair's_order": {"agree": 1, "disagree": 0}, "mean_difference": -0.13, "mean_absolute_difference_as_percent_of_the_mean_size": null, "mean_absolute_difference_in_changes_between_members_as_percent_of_their_mean_size": 25.0}}}, {"quantity": "O 1s binding energy from the clean face's vacuum level, in eV", "methods_and_checks": ["Plane-wave PAW DFT in VASP 6.6.1, as the difference of total energies with and without a core hole, corrected on a surface for the hole's periodic images. Each functional takes the same structure, which r²SCAN+rVV10 in our DFT code relaxed, mostly from a learned potential's proposal. Each element's binding energies are tied to one measured line, so the functionals' agreement on their size shows little, and it's their changes between members that test them. The runs have a frozen core, and on our test molecules r²SCAN's 2p shifts of Al, Si, P and S were on average 6 to 7% larger than all-electron PySCF's, by up to 0.6 eV, and some metals' were off by as large a share or more. A small shift whose initial- and final-state parts nearly cancel can be off by a larger one. A member with unlike atoms of an element gives the sort that its note names. Unless the quantity names an element, that atom can be of another element from one member to the next, as the one that binds comes first. Outside metals each face has its own zero, its vacuum level, so a change of binding energy between faces includes that of their potentials, and spectra wouldn't show it as it stands. Members can differ in their site and coverage, and their own records have the known errors."], "members": [{"member": "hydroxylated monoclinic HfO₂(-111), with 2.3 terminal OH and 2.3 bridging OH per nm²", "note": "1s of O in Si(OEt)4, bonded to C and Si, and to Hf of the surface; its sort is unchecked against measurements", "r²SCAN": 536.75, "HSE06": 536.73, "PBEsol": 536.84}, {"member": "amorphous HfO₂ with 6.7 OH per nm²", "note": "1s of O in Si(OEt)4, bonded to C and Si, and to Hf of the surface; its sort is unchecked against measurements", "r²SCAN": 537.27, "HSE06": 537.29, "PBEsol": 537.29}], "agreement": {"margin": 0.1, "all methods": {"on_each_member's_sign": {"agree": 2, "disagree": 0}, "on_each_pair's_order": {"agree": 1, "disagree": 0}}, "HSE06 against r²SCAN": {"on_each_member's_sign": {"agree": 2, "disagree": 0}, "on_each_pair's_order": {"agree": 1, "disagree": 0}, "mean_difference": 0.0, "mean_absolute_difference_as_percent_of_the_mean_size": 0.0, "mean_absolute_difference_in_changes_between_members_as_percent_of_their_mean_size": 7.7}, "PBEsol against r²SCAN": {"on_each_member's_sign": {"agree": 2, "disagree": 0}, "on_each_pair's_order": {"agree": 1, "disagree": 0}, "mean_difference": 0.055, "mean_absolute_difference_as_percent_of_the_mean_size": 0.0, "mean_absolute_difference_in_changes_between_members_as_percent_of_their_mean_size": 13.5}}}, {"quantity": "shift from free Si(OEt)4's O bonded to C and Si, in eV", "methods_and_checks": ["Plane-wave PAW DFT in VASP 6.6.1, as the difference of total energies with and without a core hole, corrected on a surface for the hole's periodic images. Each functional takes the same structure, which r²SCAN+rVV10 in our DFT code relaxed, mostly from a learned potential's proposal. Each element's binding energies are tied to one measured line, so the functionals' agreement on their size shows little, and it's their changes between members that test them. The runs have a frozen core, and on our test molecules r²SCAN's 2p shifts of Al, Si, P and S were on average 6 to 7% larger than all-electron PySCF's, by up to 0.6 eV, and some metals' were off by as large a share or more. A small shift whose initial- and final-state parts nearly cancel can be off by a larger one. A member with unlike atoms of an element gives the sort that its note names. Unless the quantity names an element, that atom can be of another element from one member to the next, as the one that binds comes first. Outside metals each face has its own zero, its vacuum level, so a change of binding energy between faces includes that of their potentials, and spectra wouldn't show it as it stands. Members can differ in their site and coverage, and their own records have the known errors."], "members": [{"member": "hydroxylated monoclinic HfO₂(-111), with 2.3 terminal OH and 2.3 bridging OH per nm²", "note": "1s of O in Si(OEt)4, bonded to C and Si, and to Hf of the surface; counted from free Si(OEt)4's O bonded to C and Si; its sort is unchecked against measurements", "r²SCAN": -0.81, "HSE06": -0.81, "PBEsol": -0.82}, {"member": "amorphous HfO₂ with 6.7 OH per nm²", "note": "1s of O in Si(OEt)4, bonded to C and Si, and to Hf of the surface; counted from free Si(OEt)4's O bonded to C and Si; its sort is unchecked against measurements", "r²SCAN": -0.29, "HSE06": -0.26, "PBEsol": -0.37}], "agreement": {"margin": 0.1, "all methods": {"on_each_member's_sign": {"agree": 2, "disagree": 0}, "on_each_pair's_order": {"agree": 1, "disagree": 0}}, "HSE06 against r²SCAN": {"on_each_member's_sign": {"agree": 2, "disagree": 0}, "on_each_pair's_order": {"agree": 1, "disagree": 0}, "mean_difference": 0.015, "mean_absolute_difference_as_percent_of_the_mean_size": 2.7, "mean_absolute_difference_in_changes_between_members_as_percent_of_their_mean_size": 5.8}, "PBEsol against r²SCAN": {"on_each_member's_sign": {"agree": 2, "disagree": 0}, "on_each_pair's_order": {"agree": 1, "disagree": 0}, "mean_difference": -0.045, "mean_absolute_difference_as_percent_of_the_mean_size": 8.2, "mean_absolute_difference_in_changes_between_members_as_percent_of_their_mean_size": 13.5}}}, {"quantity": "C 1s binding energy from the clean face's vacuum level, in eV", "methods_and_checks": ["Plane-wave PAW DFT in VASP 6.6.1, as the difference of total energies with and without a core hole, corrected on a surface for the hole's periodic images. Each functional takes the same structure, which r²SCAN+rVV10 in our DFT code relaxed, mostly from a learned potential's proposal. Each element's binding energies are tied to one measured line, so the functionals' agreement on their size shows little, and it's their changes between members that test them. The runs have a frozen core, and on our test molecules r²SCAN's 2p shifts of Al, Si, P and S were on average 6 to 7% larger than all-electron PySCF's, by up to 0.6 eV, and some metals' were off by as large a share or more. A small shift whose initial- and final-state parts nearly cancel can be off by a larger one. A member with unlike atoms of an element gives the sort that its note names. Unless the quantity names an element, that atom can be of another element from one member to the next, as the one that binds comes first. Outside metals each face has its own zero, its vacuum level, so a change of binding energy between faces includes that of their potentials, and spectra wouldn't show it as it stands. Members can differ in their site and coverage, and their own records have the known errors."], "members": [{"member": "hydroxylated monoclinic HfO₂(-111), with 2.3 terminal OH and 2.3 bridging OH per nm²", "note": "1s of C in Si(OEt)4, bonded to 2 H, O and C; its sort is unchecked against measurements", "r²SCAN": 291.33, "HSE06": 291.38, "PBEsol": 291.31}, {"member": "amorphous HfO₂ with 6.7 OH per nm²", "note": "1s of C in Si(OEt)4, bonded to 2 H, O and C; its sort is unchecked against measurements", "r²SCAN": 291.13, "HSE06": 291.21, "PBEsol": 291.04}], "agreement": {"margin": 0.1, "all methods": {"on_each_member's_sign": {"agree": 2, "disagree": 0}, "on_each_pair's_order": {"agree": 1, "disagree": 0}}, "HSE06 against r²SCAN": {"on_each_member's_sign": {"agree": 2, "disagree": 0}, "on_each_pair's_order": {"agree": 1, "disagree": 0}, "mean_difference": 0.065, "mean_absolute_difference_as_percent_of_the_mean_size": 0.0, "mean_absolute_difference_in_changes_between_members_as_percent_of_their_mean_size": 15.0}, "PBEsol against r²SCAN": {"on_each_member's_sign": {"agree": 2, "disagree": 0}, "on_each_pair's_order": {"agree": 1, "disagree": 0}, "mean_difference": -0.055, "mean_absolute_difference_as_percent_of_the_mean_size": 0.0, "mean_absolute_difference_in_changes_between_members_as_percent_of_their_mean_size": 35.0}}}, {"quantity": "shift from free Si(OEt)4's C bonded to 2 H, O and C, in eV", "methods_and_checks": ["Plane-wave PAW DFT in VASP 6.6.1, as the difference of total energies with and without a core hole, corrected on a surface for the hole's periodic images. Each functional takes the same structure, which r²SCAN+rVV10 in our DFT code relaxed, mostly from a learned potential's proposal. Each element's binding energies are tied to one measured line, so the functionals' agreement on their size shows little, and it's their changes between members that test them. The runs have a frozen core, and on our test molecules r²SCAN's 2p shifts of Al, Si, P and S were on average 6 to 7% larger than all-electron PySCF's, by up to 0.6 eV, and some metals' were off by as large a share or more. A small shift whose initial- and final-state parts nearly cancel can be off by a larger one. A member with unlike atoms of an element gives the sort that its note names. Unless the quantity names an element, that atom can be of another element from one member to the next, as the one that binds comes first. Outside metals each face has its own zero, its vacuum level, so a change of binding energy between faces includes that of their potentials, and spectra wouldn't show it as it stands. Members can differ in their site and coverage, and their own records have the known errors."], "members": [{"member": "hydroxylated monoclinic HfO₂(-111), with 2.3 terminal OH and 2.3 bridging OH per nm²", "note": "1s of C in Si(OEt)4, bonded to 2 H, O and C; counted from free Si(OEt)4's C bonded to 2 H, O and C; its sort is unchecked against measurements", "r²SCAN": -0.66, "HSE06": -0.66, "PBEsol": -0.68}, {"member": "amorphous HfO₂ with 6.7 OH per nm²", "note": "1s of C in Si(OEt)4, bonded to 2 H, O and C; counted from free Si(OEt)4's C bonded to 2 H, O and C; its sort is unchecked against measurements", "r²SCAN": -0.87, "HSE06": -0.83, "PBEsol": -0.95}], "agreement": {"margin": 0.1, "all methods": {"on_each_member's_sign": {"agree": 2, "disagree": 0}, "on_each_pair's_order": {"agree": 1, "disagree": 0}}, "HSE06 against r²SCAN": {"on_each_member's_sign": {"agree": 2, "disagree": 0}, "on_each_pair's_order": {"agree": 1, "disagree": 0}, "mean_difference": 0.02, "mean_absolute_difference_as_percent_of_the_mean_size": 2.6, "mean_absolute_difference_in_changes_between_members_as_percent_of_their_mean_size": 19.0}, "PBEsol against r²SCAN": {"on_each_member's_sign": {"agree": 2, "disagree": 0}, "on_each_pair's_order": {"agree": 1, "disagree": 0}, "mean_difference": -0.05, "mean_absolute_difference_as_percent_of_the_mean_size": 6.5, "mean_absolute_difference_in_changes_between_members_as_percent_of_their_mean_size": 28.6}}}, {"quantity": "shift from free Si(OEt)4's C bonded to 3 H and C, in eV", "methods_and_checks": ["Plane-wave PAW DFT in VASP 6.6.1, as the difference of total energies with and without a core hole, corrected on a surface for the hole's periodic images. Each functional takes the same structure, which r²SCAN+rVV10 in our DFT code relaxed, mostly from a learned potential's proposal. Each element's binding energies are tied to one measured line, so the functionals' agreement on their size shows little, and it's their changes between members that test them. The runs have a frozen core, and on our test molecules r²SCAN's 2p shifts of Al, Si, P and S were on average 6 to 7% larger than all-electron PySCF's, by up to 0.6 eV, and some metals' were off by as large a share or more. A small shift whose initial- and final-state parts nearly cancel can be off by a larger one. A member with unlike atoms of an element gives the sort that its note names. Unless the quantity names an element, that atom can be of another element from one member to the next, as the one that binds comes first. Outside metals each face has its own zero, its vacuum level, so a change of binding energy between faces includes that of their potentials, and spectra wouldn't show it as it stands. Members can differ in their site and coverage, and their own records have the known errors."], "members": [{"member": "hydroxylated monoclinic HfO₂(-111), with 2.3 terminal OH and 2.3 bridging OH per nm²", "note": "1s of C in Si(OEt)4, bonded to 3 H and C; counted from free Si(OEt)4's C bonded to 3 H and C; its sort is unchecked against measurements", "r²SCAN": -0.7, "HSE06": -0.69, "PBEsol": -0.75}, {"member": "amorphous HfO₂ with 6.7 OH per nm²", "note": "1s of C in Si(OEt)4, bonded to 3 H and C; counted from free Si(OEt)4's C bonded to 3 H and C; its sort is unchecked against measurements", "r²SCAN": -0.74, "HSE06": -0.7, "PBEsol": -0.81}], "agreement": {"margin": 0.1, "all methods": {"on_each_member's_sign": {"agree": 2, "disagree": 0}, "on_each_pair's_order": {"agree": 0, "disagree": 0, "too_close_to_tell": 1}}, "HSE06 against r²SCAN": {"on_each_member's_sign": {"agree": 2, "disagree": 0}, "on_each_pair's_order": {"agree": 0, "disagree": 0, "too_close_to_tell": 1}, "mean_difference": 0.025, "mean_absolute_difference_as_percent_of_the_mean_size": 3.5, "mean_absolute_difference_in_changes_between_members_as_percent_of_their_mean_size": null}, "PBEsol against r²SCAN": {"on_each_member's_sign": {"agree": 2, "disagree": 0}, "on_each_pair's_order": {"agree": 0, "disagree": 0, "too_close_to_tell": 1}, "mean_difference": -0.06, "mean_absolute_difference_as_percent_of_the_mean_size": 8.3, "mean_absolute_difference_in_changes_between_members_as_percent_of_their_mean_size": null}}}, {"quantity": "shift from the substrate's own line, of a surface atom that the species has changed, in eV", "methods_and_checks": ["Plane-wave PAW DFT in VASP 6.6.1, as the difference of total energies with and without a core hole, corrected on a surface for the hole's periodic images. Each functional takes the same structure, which r²SCAN+rVV10 in our DFT code relaxed, mostly from a learned potential's proposal. Each element's binding energies are tied to one measured line, so the functionals' agreement on their size shows little, and it's their changes between members that test them. The runs have a frozen core, and on our test molecules r²SCAN's 2p shifts of Al, Si, P and S were on average 6 to 7% larger than all-electron PySCF's, by up to 0.6 eV, and some metals' were off by as large a share or more. A small shift whose initial- and final-state parts nearly cancel can be off by a larger one. A member with unlike atoms of an element gives the sort that its note names. Unless the quantity names an element, that atom can be of another element from one member to the next, as the one that binds comes first. Outside metals each face has its own zero, its vacuum level, so a change of binding energy between faces includes that of their potentials, and spectra wouldn't show it as it stands. Members can differ in their site and coverage, and their own records have the known errors."], "members": [{"member": "hydroxylated monoclinic HfO₂(-111), with 2.3 terminal OH and 2.3 bridging OH per nm²", "note": "4f7/2 of surface Hf bonded to 6 O, and to O of the species; its sort is unchecked against measurements", "r²SCAN": -0.01, "HSE06": 0.01, "PBEsol": -0.02}, {"member": "amorphous HfO₂ with 6.7 OH per nm²", "note": "4f7/2 of surface Hf bonded to 6 O, and to O of the species; its sort is unchecked against measurements", "r²SCAN": 0.46, "HSE06": 0.5, "PBEsol": 0.43}], "agreement": {"margin": 0.1, "all methods": {"on_each_member's_sign": {"agree": 1, "disagree": 0, "too_close_to_tell": 1}, "on_each_pair's_order": {"agree": 1, "disagree": 0}}, "HSE06 against r²SCAN": {"on_each_member's_sign": {"agree": 1, "disagree": 0, "too_close_to_tell": 1}, "on_each_pair's_order": {"agree": 1, "disagree": 0}, "mean_difference": 0.03, "mean_absolute_difference_as_percent_of_the_mean_size": 12.8, "mean_absolute_difference_in_changes_between_members_as_percent_of_their_mean_size": 4.3}, "PBEsol against r²SCAN": {"on_each_member's_sign": {"agree": 1, "disagree": 0, "too_close_to_tell": 1}, "on_each_pair's_order": {"agree": 1, "disagree": 0}, "mean_difference": -0.02, "mean_absolute_difference_as_percent_of_the_mean_size": 8.5, "mean_absolute_difference_in_changes_between_members_as_percent_of_their_mean_size": 4.3}}}]}